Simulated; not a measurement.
{"formula": "SnTe", "space_group": "Fm-3m", "property": "the elastic constants, and the bulk, shear and Young's moduli", "method": {"name": "small strains, starting from the crystal as relaxed in PBEsol", "program": "our DFT code", "run_in": "PBEsol", "as_run": ["Our DFT code strained the relaxed crystal, in PBEsol."], "in_general": "The cell is strained slightly along each independent direction, its atoms are relaxed, and the elastic constants are read from the stresses, in the ground state's own method and magnetic order. The moduli are Hill's means for a dense polycrystal at 0 K. They say how a perfect crystal gives at first, and nothing of when it yields or breaks. Our DFT code, VASP or ABINIT gives the forces and stresses, and our own scripts fit the constants to them. Outside our DFT code they also relax the atoms, and they correct VASP's stress for its cutoff."}, "notes": ["Our DFT code strained the relaxed crystal, in PBEsol."], "caution": "Some of these results are doubtful; see the notes after them.", "values": {"bulk_modulus_in_GPa": 48, "shear_modulus_in_GPa": 30, "Young's_modulus_in_GPa": 75}, "structure": {"cell": {"a": 6.284}, "sites": [["Sn", "4a", 0, 0, 0], ["Te", "4b", 0.5, 0.5, 0.5]], "relaxed_in": "PBEsol", "starting_structure": "a measured one from the Crystallography Open Database"}, "notes_on_the_results": {"notes": ["Elastic constants in GPa (atoms relaxed under strains of about 1%): C₁₁ = 137, C₁₂ = 3.0, C₄₄ = 16.6.", "A polycrystal, by Hill's mean: bulk modulus 47.7 GPa, shear modulus 30.3 GPa, Young's modulus 75.0 GPa, Poisson's ratio 0.24. The crystal is so anisotropic that the mean is only a rough guide, since Reuss's and Voigt's bounds put the shear modulus between 23.8 and 36.8 GPa."]}, "run_times": {"this_calculation": ["Our DFT code, PBEsol relaxation in a fixed cell for the elastic constants, 2 runs (2 atoms, 1,024 k-points, 1 step): 8 to 9 s each on 4 vCPUs (Intel Xeon)."]}}